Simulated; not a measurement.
{"formula": "La6SbSe2S3", "space_group": "C2/m", "property": "relaxed structure and formation energy", "method": {"name": "r²SCAN+rVV10", "program": "dft"}, "notes": ["A learned potential took the relaxation's first steps, and DFT finished it. No distortion of lower symmetry was looked for, except any that an order of spins or orbitals brings, so the crystal may be unstable against one.", "The values with spin–orbit coupling rest on a further run, with no atom moved. All the others leave it out.", "The hull is built from a list of measured and predicted phases of these elements, in the same method. Most of those were relaxed by a learned potential and then loosely by DFT, which in a few left the potential's cell as it was.", "The states at the Fermi level are averaged over about 0.1 eV.", "A label such as La1 counts that element's sites, in the structure's order.", "The formation energy is relative to double hcp La, rhombohedral Sb, trigonal Se and orthorhombic S₈.", "Our list of phases has no other structure of this formula, so none was compared."], "structure": {"cell": {"a": 18.7, "b": 4.275, "c": 8.576, "beta": 103.83}, "sites": [["La", "4i", 0.1622, 0, 0.5921], ["La", "4i", 0.1733, 0, 0.0741], ["La", "4i", 0.4972, 0, 0.2672], ["Sb", "2a", 0, 0, 0], ["Se", "4i", 0.3312, 0, 0.6645], ["S", "2c", 0, 0, 0.5], ["S", "4i", 0.3349, 0, 0.1699]], "relaxed_in": "r²SCAN+rVV10", "before_relaxation": {"source": "a calculated one from the Alexandria database", "space_group": "C2/m", "cell": {"a": 18.737, "b": 4.276, "c": 8.629, "beta": 103.74}, "sites": [["La", "4i", 0.1624, 0, 0.5922], ["La", "4i", 0.1731, 0, 0.0736], ["La", "4i", 0.4974, 0, 0.2677], ["Sb", "2a", 0, 0, 0], ["Se", "4i", 0.3314, 0, 0.665], ["S", "2c", 0, 0, 0.5], ["S", "4i", 0.3349, 0, 0.1701]]}}, "values": {"formation_energy_eV_per_atom": -2.226, "energy_above_hull_meV_per_atom": 22, "cohesive_energy_eV_per_atom": 5.79, "band_gap_eV": 0.0, "states_at_fermi_level_per_eV_per_atom": 0.46, "unenhanced_sommerfeld_coefficient_mJ_per_K2_per_mol_of_atoms": 1.08, "density_g_per_cm3": 6.03, "volume_Å3_per_atom": 27.74, "magnetic_order": "none", "formation_energy_with_spin_orbit_eV_per_atom": -2.227, "band_gap_with_spin_orbit_eV": 0.0, "states_at_fermi_level_with_spin_orbit_per_eV_per_atom": 0.46, "dimensions_of_bonding": 3, "is_polar": false, "nearest_neighbours_Å": {"La–S": 2.92, "La–Se": 3.07, "La–Sb": 3.14}, "neighbours": {"La1": "3 S at 2.95 Å and 3 Se (1 at 3.07 and 2 at 3.09 Å) [LaS₃Se₃ octahedron, angles 86 to 93°]", "La2": "3 S (1 at 2.94 and 2 at 2.97 Å), 2 Se at 3.11 Å, 1 Sb at 3.15 Å and 3 La (2 at 4.02 and 1 at 4.09 Å)", "La3": "3 S (2 at 2.92 and 1 at 2.95 Å), 1 Se at 3.12 Å, 2 Sb at 3.14 Å and 3 La (1 at 3.97 and 2 at 4.08 Å)", "Sb": "6 La (4 at 3.14 and 2 at 3.15 Å) [octahedron, angles 86 to 94°]", "Se": "6 La at 3.07 to 3.12 Å", "S1": "6 La (4 at 2.92 and 2 at 2.95 Å)", "S2": "6 La (1 at 2.94, 3 at 2.95 and 2 at 2.97 Å)"}, "lowest_mixture_of_other_formulas": [{"formula": "La2SeS", "space_group": "R-3m", "share_of_atoms": 0.5, "formation_energy_eV_per_atom": -2.372, "structure_is_from": "Alexandria"}, {"formula": "LaS", "space_group": "Fm-3m", "share_of_atoms": 0.25, "formation_energy_eV_per_atom": -2.466, "structure_is_from": "the Materials Project"}, {"formula": "La3Sb2Se", "space_group": "Fddd", "share_of_atoms": 0.25, "formation_energy_eV_per_atom": -1.783, "structure_is_from": "Alexandria"}], "energy_above_that_mixture_meV_per_atom": 22}, "notes_on_the_results": {"notes": ["Through its 3 Se and 3 S, La1 shares edges with 12 La, and corners with 6 La (La–S/Se–La 178 to 180°). Through its 2 Se and 3 S, La2 shares edges with 8 La, and corners with 9 La (La–S/Se–La 94 to 180°). Through its 1 Se and 3 S, La3 shares edges with 5 La, and corners with 10 La (La–S/Se–La 94 to 180°). That count leaves out Sb.", "No lower state came from starting with parallel spins."], "on_the_method": {"known_error": "On compounds with a large volume per atom in our tests, it missed measured formation enthalpies by 0.06 eV per atom and volumes by 1.7% on average. Its competing phases and elements may have used any of our builds. Put on one zero, their energies agreed within 0.13 meV per atom in nine of ten, but about one magnetic run in fifty ended in another state."}}, "run_times": {"relaxation_and_ground_state": ["The learned potential PET-MAD, first guess at the structure, which DFT may not use (12 atoms): 13 s on 4 vCPUs (AMD EPYC).", "r²SCAN+rVV10 single point (12 atoms, 36 k-points, spin-polarised): 26 s on 4 vCPUs (AMD EPYC).", "r²SCAN+rVV10 single point, 4 runs (12 atoms): from 6 s (96 k-points, light settings) to 15 s (288 k-points) on 16 vCPUs (AMD EPYC), summing to 46 s.", "r²SCAN+rVV10 relaxation (12 atoms, 135 k-points, 5 steps): 15 s on 16 vCPUs (AMD EPYC).", "r²SCAN+rVV10 single point with band energies (12 atoms, 135 k-points, bands at 204 k-points): 22 s on 16 vCPUs (AMD EPYC).", "r²SCAN+rVV10 single point with density of states (12 atoms, 80 k-points, 640-point k-mesh for the density of states): 22 s on 16 vCPUs (AMD EPYC).", "r²SCAN+rVV10+SOC single point with density of states (12 atoms, 80 k-points, 640-point k-mesh for the density of states): 84 s on 16 vCPUs (AMD EPYC).", "Together these used 53 vCPU-minutes."]}}